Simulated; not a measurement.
{"formula": "Ni2InSn", "space_group": "Pmmn", "property": "electric field gradients and quadrupole couplings", "method": {"name": "r²SCAN", "program": "our DFT code", "known_error": "In our tests on 74 crystals, 83 quadrupole couplings of various elements lay typically 10% from the measured ones, and within 25% four times in five, though small ones can be far off."}, "notes": ["The gradients are for atoms at rest. Vzz is the tensor's principal value of largest size. A coupling is the size of eQVzz/h, for the isotope's tabulated quadrupole moment Q (Stone, IAEA, INDC(NDS)-0833, 2021).", "Spin–orbit coupling is left out, which can move the gradients at and beside In and Sn. In our tests it moved some heavy elements' by next to nothing, and Bi's in Bi₂Se₃ by over half.", "The gradient at Ni is less sure than the known error says. In our repeats of gradients over 0.3 × 10²¹ V/m² that passed our other checks, our DFT code's and VASP's sizes differed by over a quarter at 17 of 48 sites of Ni and 12 of 44 of Ir, against 4% of all others."], "caution": "Some of these results are doubtful; see the notes after them.", "structure": {"origin_choice": 2, "cell": {"a": 3.985, "b": 5.045, "c": 6.825}, "sites": [["Ni", "4e", 0.25, 0.5015, 0.2412], ["In", "2a", 0.25, 0.25, 0.5813], ["Sn", "2b", 0.25, 0.75, 0.91]], "relaxed_in": "r²SCAN", "starting_structure": "a calculated one from the Alexandria database"}, "values": {"sites": {"Ni": {"Vzz_1e21_V_per_m2": -4.45, "asymmetry": 0.0, "isotope": "61Ni", "quadrupole_coupling_size_MHz": 17.4, "highest_NQR_line_MHz": 8.72}, "In": {"Vzz_1e21_V_per_m2": 9.15, "asymmetry": 0.02, "Vzz_axis": "along b", "isotope": "115In", "quadrupole_coupling_size_MHz": 171, "highest_NQR_line_MHz": 28.5}, "Sn": {"Vzz_1e21_V_per_m2": 10.8, "asymmetry": 0.25}}}, "ground_state": {"method": "r²SCAN", "program": "our DFT code", "energy_above_hull_meV_per_atom": 107, "magnetic_order": "none"}, "notes_on_the_results": {"notes": ["By Löwdin's projections, In's p orbital along the axis of Vzz holds 0.63 electrons, and the two across it 0.74 each on average. These counts move charge from anions to cations, so they compare only between sites with like neighbours, and to about 0.03 electron. In our tests an imbalance of under 0.2 electron followed the gradient poorly.", "At Ni and Sn, a coarser mesh of k-points may change the gradient by up to a quarter, or by 0.04 × 10²¹ V/m² where it is small.", "The remaining notes are on the crystal's structure and ground state.", "The crystal's relaxation began in space group P2_1/m with 8 atoms in the primitive cell, and ended within 0.03 Å of the higher symmetry of space group Pmmn.", "The crystal lies 107 meV per atom above another structure of this formula, one from our own calculations in space group Pmm2."]}, "run_times": {"this_property": ["Our DFT code, r²SCAN single point with electric field gradients, 2 runs (8 atoms): 47 s (1,344 k-points) and 48 s (2,688 k-points) on 16 vCPUs (Intel Xeon).", "Our DFT code, r²SCAN single point (8 atoms, 630 k-points): 19 s on 16 vCPUs (Intel Xeon).", "Together these used 30 vCPU-minutes."]}}